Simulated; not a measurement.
{"formula": "Cu2TiS3", "space_group": "Cmc2_1", "property": "spin–orbit splittings at the band edges", "method": {"name": "r²SCAN with spin–orbit coupling", "program": "dft", "known_error": "In our tests on 11 semiconductors with no atom heavier than tellurium, r²SCAN's split-off energies were typically 5% under the measured ones (in Carrier and Wei, arXiv:cond-mat/0403409), while its gaps are usually too narrow, and its spin splittings have had only one test against measurement (Sakano et al., arXiv:1205.3005)."}, "notes": ["The bands, and so the gap, were made self-consistent with spin–orbit coupling, with no atom moved.", "Coordinates of k are in the reciprocal axes of the conventional cell.", "The remaining notes are on the crystal's structure and ground state.", "r²SCAN puts Cu's and Ag's filled d levels too high, so such a compound's gap is typically 0.6 to 1.1 eV too narrow, and can close."], "caution": "The crystal's structure or ground state is in some doubt; see the notes after the results.", "structure": {"cell": {"a": 10.96, "b": 6.468, "c": 6.284}, "sites": [["Cu", "8b", 0.1684, 0.1668, 0], ["Ti", "4a", 0, 0.3378, 0.4685], ["S", "4a", 0, 0.3209, 0.8414], ["S", "8b", 0.1665, 0.1626, 0.3608]], "relaxed_in": "r²SCAN", "starting_structure": "a calculated one from the Alexandria database"}, "values": {"r²SCAN_gap_without_the_coupling_eV": 0.3, "r²SCAN_gap_with_the_coupling_eV": 0.28, "valence_top_at": "near k = (0, 0.64, 0)", "conduction_bottom_at": "zone-boundary point k = (1, 0, 0)", "valence_spin_splitting_meV": 42, "conduction_spin_splitting_meV": 0, "conduction_spin_splitting_coefficient_α_eV_Å": "under 0.05"}, "ground_state": {"method": "r²SCAN", "program": "dft", "energy_above_hull_meV_per_atom": 48, "magnetic_order": "none"}, "notes_on_the_results": {"notes": ["Without the coupling, neither edge is a threefold level that lies clear of the other bands, so no split-off energy is given.", "Spins at the valence edge: the band's two branches lie 42 meV apart, with their spins along [1 0 0]. The edge is a valley away from the k-points at which time reversal makes them meet, so it has no linear coefficient. Of such points the band comes nearest to the edge at the zone-boundary point k = (1, 0, 0), 187 meV lower, near which its branches part by 2αk, with α of 0.09 eV Å along [0 1 0] and next to nothing across it.", "Spins at the conduction edge: the band's two branches lie within 1 meV of each other. Near the zone-boundary point k = (1, 0, 0) they have no splitting that is linear in k, or one with a coefficient under 0.05 eV Å. The fit gives about 0.009, which is too small to be resolved here.", "The remaining notes are on the crystal's structure and ground state.", "Another structure of this formula, one built by analogy with a form of Cu₂TiTe₃, in space group C2/m, lies 28 meV per atom below the crystal."]}, "run_times": {"this_property": ["r²SCAN+SOC single point with band energies (12 atoms, 72 k-points, with a search for the band edges over many further k-points): 35 s on 16 vCPUs (AMD EPYC)."]}}